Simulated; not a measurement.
{"material": "amorphous Al₀.₇Sc₀.₃O₁.₅ on GaN", "family": "amorphous insulators on GaN and silicon carbide", "design": {"channel": "GaN", "host": "Al", "guest": "Sc", "share": 0.3, "nitrogen": 0}, "what": "one periodic stack of amorphous Al₀.₇Sc₀.₃O₁.₅ and GaN(0001), with two interfaces", "formula": "Al35Ga120Sc15H18N120O84", "method": "Quenched from the melt with the learned potential PET-MAD, and partly relaxed in r²SCAN with the channel's inner planes held. The barriers use this stack's line-up, HSE06 edges for the channel, and dielectric-dependent PBE0 edges for the vibrating glass. The channel is two mirrored halves, whose backs are capped with hydrogen and face each other across a gap.", "check_against_measurements": {"summary": "Barriers for holes were compared with 18 photoemission values from three groups, mostly of simple oxides on GaN. A change of insulator within one group's values was 0.63 eV off, against 1.03 eV for predicting no change, but among the metal oxides alone it was hardly better than predicting no change. Barriers for electrons failed the same check (1.6 eV off, no better than no change), and oxynitrides, the interface's own dipole and the other properties are unchecked.", "properties": {"barrier for holes": {"bar": "missed, with an error in a change of 0.63 eV, where 0.5 was allowed and predicting no change gives 1.03", "least_change_taken_as_resolved": "0.65 eV"}}, "failed": {"barrier for electrons": "an error in a change of 1.63 eV, against a bar of 0.50 and 1.60 for predicting no change"}}, "known_limit": "Against 12 measured cases on GaN and SiC, ten of this method's conduction edges were within about 0.8 eV, as often high as low. MgO's was about 3 eV too low, and that of an oxide of Al and Ti 1.5 eV too high. So a change in the barrier for electrons between insulators was no better than predicting none.", "caveats": ["By our own rule, a cell is partly crystallised if its cations' strongest Bragg peak is over half a perfect crystal's. Glassy ones have 0.15 to 0.4 of it, and some lie between.", "The hybrid's gaps of these glasses can miss those of real films by about 2 eV either way. Silica's is 9.9 eV against a measured 8.9 (Afanas'ev and Stesmans, 2000), and MgO's barriers on GaN are 2.3 eV for holes and 0.1 for electrons, against a measured 1.2 and 2.8 (Supardan and colleagues, 2019)."], "against_photoemission": "This very pair wasn't compared. In the check's Al₂O₃ on GaN, the insulator's conduction edge over the channel's valence edge is 0.13 eV above the median of 3 series of measurements (whose values span 0.8 eV), and the barrier for holes is within 0.1 eV of the median of 2 series of measurements (whose values span 0.8 eV). This design may miss by another amount.", "quench_ps": 13.8, "partly_crystallised": false, "strongest_bragg_peak_of_the_cations": 0.19, "barriers_ev": {"electrons": 2.552, "holes": 1.072}, "r2scan_gap_at_one_k_point_ev": 1.948, "largest_force_left_ev_angstrom": 0.039, "structure_from_learned_potential": {"lattice_angstrom": [[9.567, 5.524, 0.0], [-9.567, 5.524, 0.0], [0.0, 0.0, 45.506]], "sites_fractional": [["Ga", 0.0004, 0.4922, 0.6182], ["Ga", 0.1671, 0.8334, 0.6136], ["Ga", 0.0055, 0.0014, 0.6168], ["Ga", 0.1606, 0.3252, 0.6204], ["Ga", 0.3308, 0.6677, 0.6165], ["Ga", 0.3394, 0.1692, 0.6165], ["Ga", 0.498, 0.4981, 0.6166], ["Ga", 0.6646, 0.83, 0.6154], ["Ga", 0.4995, 0.9992, 0.6143], ["Ga", 0.6713, 0.3384, 0.6148], ["Ga", 0.8378, 0.6718, 0.6178], ["Ga", 0.8331, 0.1609, 0.6168], ["N", 0.1639, 0.662, 0.6028], ["N", 0.3343, 0.0006, 0.6011], ["N", 0.1718, 0.1688, 0.603], ["N", 0.3271, 0.497, 0.6044], ["N", 0.4986, 0.8317, 0.6017], ["N", 0.5041, 0.3379, 0.6015], ["N", 0.667, 0.6647, 0.603], ["N", 0.834, 0.9951, 0.6027], ["N", 0.6687, 0.1661, 0.6025], ["N", 0.8396, 0.5047, 0.6031], ["N", 0.0014, 0.8348, 0.6014], ["N", 0.9987, 0.327, 0.6027], ["Ga", 0.1659, 0.6652, 0.5595], ["Ga", 0.3334, 0.0008, 0.5588], ["Ga", 0.1675, 0.1676, 0.5601], ["Ga", 0.3315, 0.4986, 0.5605], ["Ga", 0.4996, 0.8328, 0.559], ["Ga", 0.5003, 0.334, 0.5591], ["Ga", 0.6671, 0.6659, 0.5598], ["Ga", 0.8339, 0.9995, 0.5596], ["Ga", 0.6675, 0.1668, 0.5594], ["Ga", 0.835, 0.5014, 0.56], ["Ga", 0.9995, 0.8335, 0.5592], ["Ga", 0.0005, 0.3327, 0.56], ["N", 0.0, 0.5, 0.5454], ["N", 0.1667, 0.8333, 0.5454], ["N", 0.0, 0.0, 0.5454], ["N", 0.1667, 0.3333, 0.5454], ["N", 0.3333, 0.6667, 0.5454], ["N", 0.3333, 0.1667, 0.5454], ["N", 0.5, 0.5, 0.5454], ["N", 0.6667, 0.8333, 0.5454], ["N", 0.5, 0.0, 0.5454], ["N", 0.6667, 0.3333, 0.5454], ["N", 0.8333, 0.6667, 0.5454], ["N", 0.8333, 0.1667, 0.5454], ["Ga", 0.0, 0.5, 0.5024], ["Ga", 0.1667, 0.8333, 0.5024], ["Ga", 0.0, 0.0, 0.5024], ["Ga", 0.1667, 0.3333, 0.5024], ["Ga", 0.3333, 0.6667, 0.5024], ["Ga", 0.3333, 0.1667, 0.5024], ["Ga", 0.5, 0.5, 0.5024], ["Ga", 0.6667, 0.8333, 0.5024], ["Ga", 0.5, 0.0, 0.5024], ["Ga", 0.6667, 0.3333, 0.5024], ["Ga", 0.8333, 0.6667, 0.5024], ["Ga", 0.8333, 0.1667, 0.5024], ["N", 0.1667, 0.6667, 0.4884], ["N", 0.3333, 1.0, 0.4884], ["N", 0.1667, 0.1667, 0.4884], ["N", 0.3333, 0.5, 0.4884], ["N", 0.5, 0.8333, 0.4884], ["N", 0.5, 0.3333, 0.4884], ["N", 0.6667, 0.6667, 0.4884], ["N", 0.8333, 1.0, 0.4884], ["N", 0.6667, 0.1667, 0.4884], ["N", 0.8333, 0.5, 0.4884], ["N", 0.0, 0.8333, 0.4884], ["N", 1.0, 0.3333, 0.4884], ["Ga", 0.1667, 0.6667, 0.4453], ["Ga", 0.3333, 1.0, 0.4453], ["Ga", 0.1667, 0.1667, 0.4453], ["Ga", 0.3333, 0.5, 0.4453], ["Ga", 0.5, 0.8333, 0.4453], ["Ga", 0.5, 0.3333, 0.4453], ["Ga", 0.6667, 0.6667, 0.4453], ["Ga", 0.8333, 1.0, 0.4453], ["Ga", 0.6667, 0.1667, 0.4453], ["Ga", 0.8333, 0.5, 0.4453], ["Ga", 0.0, 0.8333, 0.4453], ["Ga", 1.0, 0.3333, 0.4453], ["N", 0.0, 0.5, 0.4313], ["N", 0.1667, 0.8333, 0.4313], ["N", 0.0, 0.0, 0.4313], ["N", 0.1667, 0.3333, 0.4313], ["N", 0.3333, 0.6667, 0.4313], ["N", 0.3333, 0.1667, 0.4313], ["N", 0.5, 0.5, 0.4313], ["N", 0.6667, 0.8333, 0.4313], ["N", 0.5, 0.0, 0.4313], ["N", 0.6667, 0.3333, 0.4313], ["N", 0.8333, 0.6667, 0.4313], ["N", 0.8333, 0.1667, 0.4313], ["Ga", 0.0, 0.5, 0.3883], ["Ga", 0.1667, 0.8333, 0.3883], ["Ga", 0.0, 0.0, 0.3883], ["Ga", 0.1667, 0.3333, 0.3883], ["Ga", 0.3333, 0.6667, 0.3883], ["Ga", 0.3333, 0.1667, 0.3883], ["Ga", 0.5, 0.5, 0.3883], ["Ga", 0.6667, 0.8333, 0.3883], ["Ga", 0.5, 0.0, 0.3883], ["Ga", 0.6667, 0.3333, 0.3883], ["Ga", 0.8333, 0.6667, 0.3883], ["Ga", 0.8333, 0.1667, 0.3883], ["N", 0.1667, 0.6667, 0.3742], ["N", 0.3333, 1.0, 0.3742], ["N", 0.1667, 0.1667, 0.3742], ["N", 0.3333, 0.5, 0.3742], ["N", 0.5, 0.8333, 0.3742], ["N", 0.5, 0.3333, 0.3742], ["N", 0.6667, 0.6667, 0.3742], ["N", 0.8333, 1.0, 0.3742], ["N", 0.6667, 0.1667, 0.3742], ["N", 0.8333, 0.5, 0.3742], ["N", 0.0, 0.8333, 0.3742], ["N", 1.0, 0.3333, 0.3742], ["H", 0.3333, 1.0, 0.3518], ["H", 0.1667, 0.1667, 0.3518], ["H", 0.3333, 0.5, 0.3518], ["H", 0.5, 0.8333, 0.3518], ["H", 0.6667, 0.6667, 0.3518], ["H", 0.6667, 0.1667, 0.3518], ["H", 0.8333, 0.5, 0.3518], ["H", 0.0, 0.8333, 0.3518], ["H", 1.0, 0.3333, 0.3518], ["Ga", 0.0052, 0.502, 0.0011], ["Ga", 0.163, 0.8357, 0.9944], ["Ga", 0.0092, 0.0094, 0.9994], ["Ga", 0.1703, 0.3372, 0.0007], ["Ga", 0.3338, 0.6646, 0.0016], ["Ga", 0.3403, 0.1744, 0.0012], ["Ga", 0.5088, 0.4991, 0.9965], ["Ga", 0.6686, 0.8353, 0.0022], ["Ga", 0.4986, 0.9954, 0.9983], ["Ga", 0.6681, 0.331, 0.0024], ["Ga", 0.8361, 0.6695, 0.007], ["Ga", 0.8381, 0.1677, 0.0032], ["N", 0.1684, 0.6728, 0.013], ["N", 0.3323, 0.9996, 0.0116], ["N", 0.1721, 0.1712, 0.0152], ["N", 0.3427, 0.5009, 0.0136], ["N", 0.4998, 0.8329, 0.0149], ["N", 0.5073, 0.3378, 0.0153], ["N", 0.6679, 0.6673, 0.0144], ["N", 0.8384, 0.9999, 0.0146], ["N", 0.6646, 0.1613, 0.0146], ["N", 0.8367, 0.5017, 0.0144], ["N", 0.0022, 0.8386, 0.0138], ["N", 0.0047, 0.3366, 0.0159], ["Ga", 0.1671, 0.6686, 0.0564], ["Ga", 0.3331, 0.9995, 0.0557], ["Ga", 0.1674, 0.1676, 0.0574], ["Ga", 0.3351, 0.4997, 0.0566], ["Ga", 0.4997, 0.8338, 0.0574], ["Ga", 0.5005, 0.3344, 0.0575], ["Ga", 0.6645, 0.6658, 0.0577], ["Ga", 0.8346, 0.9998, 0.0574], ["Ga", 0.6653, 0.1648, 0.0574], ["Ga", 0.8338, 0.4988, 0.0581], ["Ga", 0.0028, 0.8362, 0.0573], ["Ga", 0.0014, 0.3339, 0.058], ["N", 0.0, 0.5, 0.0711], ["N", 0.1667, 0.8333, 0.0711], ["N", 0.0, 0.0, 0.0711], ["N", 0.1667, 0.3333, 0.0711], ["N", 0.3333, 0.6667, 0.0711], ["N", 0.3333, 0.1667, 0.0711], ["N", 0.5, 0.5, 0.0711], ["N", 0.6667, 0.8333, 0.0711], ["N", 0.5, 0.0, 0.0711], ["N", 0.6667, 0.3333, 0.0711], ["N", 0.8333, 0.6667, 0.0711], ["N", 0.8333, 0.1667, 0.0711], ["Ga", 0.0, 0.5, 0.1141], ["Ga", 0.1667, 0.8333, 0.1141], ["Ga", 0.0, 0.0, 0.1141], ["Ga", 0.1667, 0.3333, 0.1141], ["Ga", 0.3333, 0.6667, 0.1141], ["Ga", 0.3333, 0.1667, 0.1141], ["Ga", 0.5, 0.5, 0.1141], ["Ga", 0.6667, 0.8333, 0.1141], ["Ga", 0.5, 0.0, 0.1141], ["Ga", 0.6667, 0.3333, 0.1141], ["Ga", 0.8333, 0.6667, 0.1141], ["Ga", 0.8333, 0.1667, 0.1141], ["N", 0.1667, 0.6667, 0.1282], ["N", 0.3333, 1.0, 0.1282], ["N", 0.1667, 0.1667, 0.1282], ["N", 0.3333, 0.5, 0.1282], ["N", 0.5, 0.8333, 0.1282], ["N", 0.5, 0.3333, 0.1282], ["N", 0.6667, 0.6667, 0.1282], ["N", 0.8333, 1.0, 0.1282], ["N", 0.6667, 0.1667, 0.1282], ["N", 0.8333, 0.5, 0.1282], ["N", 0.0, 0.8333, 0.1282], ["N", 1.0, 0.3333, 0.1282], ["Ga", 0.1667, 0.6667, 0.1712], ["Ga", 0.3333, 1.0, 0.1712], ["Ga", 0.1667, 0.1667, 0.1712], ["Ga", 0.3333, 0.5, 0.1712], ["Ga", 0.5, 0.8333, 0.1712], ["Ga", 0.5, 0.3333, 0.1712], ["Ga", 0.6667, 0.6667, 0.1712], ["Ga", 0.8333, 1.0, 0.1712], ["Ga", 0.6667, 0.1667, 0.1712], ["Ga", 0.8333, 0.5, 0.1712], ["Ga", 0.0, 0.8333, 0.1712], ["Ga", 1.0, 0.3333, 0.1712], ["N", 0.0, 0.5, 0.1853], ["N", 0.1667, 0.8333, 0.1853], ["N", 0.0, 0.0, 0.1853], ["N", 0.1667, 0.3333, 0.1853], ["N", 0.3333, 0.6667, 0.1853], ["N", 0.3333, 0.1667, 0.1853], ["N", 0.5, 0.5, 0.1853], ["N", 0.6667, 0.8333, 0.1853], ["N", 0.5, 0.0, 0.1853], ["N", 0.6667, 0.3333, 0.1853], ["N", 0.8333, 0.6667, 0.1853], ["N", 0.8333, 0.1667, 0.1853], ["Ga", 0.0, 0.5, 0.2283], ["Ga", 0.1667, 0.8333, 0.2283], ["Ga", 0.0, 0.0, 0.2283], ["Ga", 0.1667, 0.3333, 0.2283], ["Ga", 0.3333, 0.6667, 0.2283], ["Ga", 0.3333, 0.1667, 0.2283], ["Ga", 0.5, 0.5, 0.2283], ["Ga", 0.6667, 0.8333, 0.2283], ["Ga", 0.5, 0.0, 0.2283], ["Ga", 0.6667, 0.3333, 0.2283], ["Ga", 0.8333, 0.6667, 0.2283], ["Ga", 0.8333, 0.1667, 0.2283], ["N", 0.1667, 0.6667, 0.2424], ["N", 0.3333, 1.0, 0.2424], ["N", 0.1667, 0.1667, 0.2424], ["N", 0.3333, 0.5, 0.2424], ["N", 0.5, 0.8333, 0.2424], ["N", 0.5, 0.3333, 0.2424], ["N", 0.6667, 0.6667, 0.2424], ["N", 0.8333, 1.0, 0.2424], ["N", 0.6667, 0.1667, 0.2424], ["N", 0.8333, 0.5, 0.2424], ["N", 0.0, 0.8333, 0.2424], ["N", 1.0, 0.3333, 0.2424], ["H", 0.3333, 1.0, 0.2648], ["H", 0.1667, 0.1667, 0.2648], ["H", 0.3333, 0.5, 0.2648], ["H", 0.5, 0.8333, 0.2648], ["H", 0.6667, 0.6667, 0.2648], ["H", 0.6667, 0.1667, 0.2648], ["H", 0.8333, 0.5, 0.2648], ["H", 0.0, 0.8333, 0.2648], ["H", 1.0, 0.3333, 0.2648], ["Al", 0.6253, 0.4442, 0.8709], ["O", 0.8049, 0.8877, 0.7021], ["O", 0.6825, 0.0596, 0.9182], ["O", 0.6577, 0.8387, 0.9619], ["Al", 0.8599, 0.3564, 0.8445], ["Al", 0.8123, 0.1792, 0.8953], ["Al", 0.4194, 0.2618, 0.8297], ["O", 0.4596, 0.6045, 0.7071], ["O", 0.6433, 0.8853, 0.8576], ["Al", 0.0064, 0.1834, 0.7509], ["O", 0.6756, 0.714, 0.7461], ["O", 0.0817, 0.327, 0.7782], ["O", 0.8285, 0.1616, 0.7524], ["O", 0.944, 0.7746, 0.7527], ["O", 0.1494, 0.6066, 0.7487], ["Sc", 0.1285, 0.7569, 0.7342], ["O", 0.144, 0.7855, 0.8335], ["Al", 0.0155, 0.8236, 0.9253], ["Al", 0.1103, 0.1346, 0.6857], ["Al", 0.7025, 0.7569, 0.8503], ["O", 0.1135, 0.8346, 0.9568], ["O", 0.6712, 0.0509, 0.8035], ["O", 0.2189, 0.9479, 0.758], ["O", 0.6243, 0.6942, 0.8155], ["O", 0.4342, 0.3245, 0.8695], ["O", 0.861, 0.3422, 0.9121], ["O", 0.4243, 0.9479, 0.8919], ["O", 0.0346, 0.0637, 0.96], ["O", 0.6773, 0.3334, 0.6554], ["Al", 0.5171, 0.0397, 0.9234], ["O", 0.036, 0.4053, 0.85], ["O", 0.2907, 0.4566, 0.8504], ["O", 0.835, 0.1292, 0.6573], ["O", 0.2383, 0.5838, 0.8067], ["Sc", 0.0059, 0.0321, 0.8727], ["O", 0.9889, 0.4496, 0.658], ["O", 0.5692, 0.0822, 0.7573], ["O", 0.0628, 0.9338, 0.8032], ["O", 0.6665, 0.0201, 0.7063], ["O", 0.9254, 0.1131, 0.9012], ["Al", 0.06, 0.9635, 0.7638], ["O", 0.3319, 0.7045, 0.8584], ["O", 0.6876, 0.5032, 0.7093], ["O", 0.2373, 0.4434, 0.9021], ["O", 0.3441, 0.0861, 0.8441], ["Al", 0.7327, 0.2071, 0.7777], ["O", 0.9129, 0.9922, 0.7619], ["O", 0.3572, 0.236, 0.963], ["O", 0.8417, 0.1763, 0.9633], ["O", 0.8886, 0.8418, 0.8515], ["Al", 0.1918, 0.5087, 0.7709], ["O", 0.1779, 0.3486, 0.96], ["O", 0.4841, 0.5193, 0.6568], ["O", 0.4556, 0.3438, 0.7419], ["Al", 0.833, 0.3212, 0.9499], ["O", 0.3519, 0.7066, 0.6587], ["O", 0.9234, 0.1047, 0.8352], ["O", 0.3366, 0.6574, 0.9608], ["O", 0.1796, 0.8365, 0.6544], ["O", 0.6336, 0.4329, 0.9102], ["Al", 0.5205, 0.9421, 0.7804], ["O", 0.0307, 0.9948, 0.6566], ["Sc", 0.7796, 0.7206, 0.7826], ["Sc", 0.4539, 0.4003, 0.6954], ["O", 0.532, 0.82, 0.7586], ["Sc", 0.1742, 0.5081, 0.9362], ["Al", 0.529, 0.1769, 0.6678], ["Al", 0.7453, 0.0461, 0.8367], ["O", 0.898, 0.641, 0.9175], ["Al", 0.0385, 0.8416, 0.6733], ["O", 0.8588, 0.8406, 0.9267], ["O", 0.6337, 0.8227, 0.6566], ["O", 0.2813, 0.2307, 0.7005], ["Al", 0.3381, 0.2774, 0.7718], ["Sc", 0.3183, 0.079, 0.8877], ["O", 0.1684, 0.1581, 0.7582], ["Al", 0.1957, 0.5253, 0.8718], ["Sc", 0.8471, 0.4807, 0.6818], ["O", 0.5044, 0.7545, 0.9105], ["O", 0.8377, 0.3107, 0.7004], ["O", 0.1114, 0.9359, 0.8954], ["Sc", 0.1058, 0.2862, 0.8251], ["O", 0.8035, 0.3446, 0.8074], ["O", 0.3033, 0.8813, 0.7076], ["O", 0.8627, 0.6423, 0.8139], ["Al", 0.4837, 0.6684, 0.6711], ["Al", 0.4774, 0.8295, 0.8795], ["O", 0.4044, 0.1834, 0.7925], ["O", 0.6042, 0.3932, 0.8319], ["Al", 0.5346, 0.3288, 0.9409], ["Al", 0.9635, 0.2844, 0.679], ["Al", 0.4931, 0.6566, 0.744], ["O", 0.82, 0.4676, 0.8657], ["O", 0.1067, 0.9694, 0.7044], ["Al", 0.3327, 0.8529, 0.6716], ["O", 0.3334, 0.3462, 0.8078], ["Al", 0.9937, 0.7955, 0.8292], ["Al", 0.1973, 0.208, 0.9459], ["O", 0.6518, 0.6203, 0.8756], ["O", 0.4771, 0.9463, 0.9577], ["Sc", 0.7012, 0.6359, 0.9206], ["O", 0.6762, 0.3169, 0.9617], ["O", 0.4849, 0.0031, 0.6558], ["O", 0.1167, 0.2825, 0.6601], ["O", 0.5724, 0.5043, 0.9583], ["Al", 0.6871, 0.1811, 0.723], ["O", 0.0119, 0.1926, 0.7095], ["O", 0.3896, 0.1933, 0.655], ["O", 0.3792, 0.8756, 0.8041], ["Al", 0.9256, 0.5204, 0.8983], ["Al", 0.6373, 0.4111, 0.7436], ["Sc", 0.8191, 0.7211, 0.715], ["O", 0.5317, 0.1847, 0.7059], ["Al", 0.7419, 0.4675, 0.8067], ["Al", 0.2624, 0.7322, 0.8255], ["O", 0.7565, 0.1849, 0.8596], ["Al", 0.7433, 0.9728, 0.6783], ["O", 0.1668, 0.1935, 0.8558], ["O", 0.681, 0.5121, 0.7757], ["Sc", 0.8362, 0.0038, 0.9391], ["Sc", 0.735, 0.944, 0.7396], ["Sc", 0.4084, 0.5526, 0.8139], ["O", 0.2406, 0.2065, 0.9097], ["Sc", 0.2728, 0.9841, 0.8051], ["Al", 0.494, 0.7958, 0.9463], ["O", 0.9845, 0.6857, 0.7013], ["O", 0.9917, 0.4713, 0.9611], ["O", 0.3655, 0.5282, 0.7667], ["O", 0.1056, 0.5761, 0.8989], ["O", 0.8714, 0.6951, 0.6576], ["O", 0.7279, 0.3259, 0.7506], ["Al", 0.2831, 0.3336, 0.8803], ["O", 0.4715, 0.1665, 0.9212], ["Sc", 0.3132, 0.0723, 0.7206]]}, "structure_after_r2scan": {"lattice_angstrom": [[9.567, 5.524, 0.0], [-9.567, 5.524, 0.0], [0.0, 0.0, 45.506]], "sites_fractional": [["Ga", 0.9977, 0.4914, 0.6182], ["Ga", 0.1646, 0.8329, 0.6137], ["Ga", 0.0033, 0.0006, 0.6167], ["Ga", 0.1575, 0.3241, 0.6202], ["Ga", 0.3286, 0.6671, 0.6165], ["Ga", 0.3371, 0.1686, 0.6164], ["Ga", 0.4955, 0.4974, 0.6167], ["Ga", 0.6624, 0.8296, 0.6154], ["Ga", 0.4969, 0.9982, 0.6144], ["Ga", 0.6689, 0.3377, 0.6148], ["Ga", 0.8356, 0.6706, 0.6173], ["Ga", 0.8307, 0.1602, 0.6167], ["N", 0.1619, 0.6616, 0.6028], ["N", 0.3321, 0.9998, 0.601], ["N", 0.1695, 0.1681, 0.6029], ["N", 0.3249, 0.4965, 0.6043], ["N", 0.4965, 0.8312, 0.6017], ["N", 0.5021, 0.3377, 0.6014], ["N", 0.6647, 0.6642, 0.603], ["N", 0.8319, 0.9946, 0.6027], ["N", 0.6662, 0.1653, 0.6025], ["N", 0.8374, 0.5034, 0.6029], ["N", 0.9996, 0.8343, 0.6013], ["N", 0.9962, 0.3264, 0.6026], ["Ga", 0.1657, 0.6651, 0.5597], ["Ga", 0.3332, 0.0007, 0.5589], ["Ga", 0.1673, 0.1676, 0.5602], ["Ga", 0.3312, 0.4986, 0.5606], ["Ga", 0.4994, 0.8329, 0.5591], ["Ga", 0.5002, 0.3342, 0.5592], ["Ga", 0.6667, 0.6659, 0.5599], ["Ga", 0.8336, 0.9994, 0.5597], ["Ga", 0.6672, 0.1667, 0.5595], ["Ga", 0.8348, 0.5012, 0.56], ["Ga", 0.9995, 0.8336, 0.5592], ["Ga", 0.0002, 0.3326, 0.5601], ["N", 0.0, 0.5, 0.5454], ["N", 0.1667, 0.8333, 0.5454], ["N", 0.0, 0.0, 0.5454], ["N", 0.1667, 0.3333, 0.5454], ["N", 0.3333, 0.6667, 0.5454], ["N", 0.3333, 0.1667, 0.5454], ["N", 0.5, 0.5, 0.5454], ["N", 0.6667, 0.8333, 0.5454], ["N", 0.5, 0.0, 0.5454], ["N", 0.6667, 0.3333, 0.5454], ["N", 0.8333, 0.6667, 0.5454], ["N", 0.8333, 0.1667, 0.5454], ["Ga", 0.0, 0.5, 0.5024], ["Ga", 0.1667, 0.8333, 0.5024], ["Ga", 0.0, 0.0, 0.5024], ["Ga", 0.1667, 0.3333, 0.5024], ["Ga", 0.3333, 0.6667, 0.5024], ["Ga", 0.3333, 0.1667, 0.5024], ["Ga", 0.5, 0.5, 0.5024], ["Ga", 0.6667, 0.8333, 0.5024], ["Ga", 0.5, 0.0, 0.5024], ["Ga", 0.6667, 0.3333, 0.5024], ["Ga", 0.8333, 0.6667, 0.5024], ["Ga", 0.8333, 0.1667, 0.5024], ["N", 0.1667, 0.6667, 0.4884], ["N", 0.3333, 1.0, 0.4884], ["N", 0.1667, 0.1667, 0.4884], ["N", 0.3333, 0.5, 0.4884], ["N", 0.5, 0.8333, 0.4884], ["N", 0.5, 0.3333, 0.4884], ["N", 0.6667, 0.6667, 0.4884], ["N", 0.8333, 1.0, 0.4884], ["N", 0.6667, 0.1667, 0.4884], ["N", 0.8333, 0.5, 0.4884], ["N", 0.0, 0.8333, 0.4884], ["N", 1.0, 0.3333, 0.4884], ["Ga", 0.1667, 0.6667, 0.4453], ["Ga", 0.3333, 1.0, 0.4453], ["Ga", 0.1667, 0.1667, 0.4453], ["Ga", 0.3333, 0.5, 0.4453], ["Ga", 0.5, 0.8333, 0.4453], ["Ga", 0.5, 0.3333, 0.4453], ["Ga", 0.6667, 0.6667, 0.4453], ["Ga", 0.8333, 1.0, 0.4453], ["Ga", 0.6667, 0.1667, 0.4453], ["Ga", 0.8333, 0.5, 0.4453], ["Ga", 0.0, 0.8333, 0.4453], ["Ga", 1.0, 0.3333, 0.4453], ["N", 0.0, 0.5, 0.4313], ["N", 0.1667, 0.8333, 0.4313], ["N", 0.0, 0.0, 0.4313], ["N", 0.1667, 0.3333, 0.4313], ["N", 0.3333, 0.6667, 0.4313], ["N", 0.3333, 0.1667, 0.4313], ["N", 0.5, 0.5, 0.4313], ["N", 0.6667, 0.8333, 0.4313], ["N", 0.5, 0.0, 0.4313], ["N", 0.6667, 0.3333, 0.4313], ["N", 0.8333, 0.6667, 0.4313], ["N", 0.8333, 0.1667, 0.4313], ["Ga", 0.0, 0.5, 0.3883], ["Ga", 0.1667, 0.8333, 0.3883], ["Ga", 0.0, 0.0, 0.3883], ["Ga", 0.1667, 0.3333, 0.3883], ["Ga", 0.3333, 0.6667, 0.3883], ["Ga", 0.3333, 0.1667, 0.3883], ["Ga", 0.5, 0.5, 0.3883], ["Ga", 0.6667, 0.8333, 0.3883], ["Ga", 0.5, 0.0, 0.3883], ["Ga", 0.6667, 0.3333, 0.3883], ["Ga", 0.8333, 0.6667, 0.3883], ["Ga", 0.8333, 0.1667, 0.3883], ["N", 0.1667, 0.6667, 0.3742], ["N", 0.3333, 1.0, 0.3742], ["N", 0.1667, 0.1667, 0.3742], ["N", 0.3333, 0.5, 0.3742], ["N", 0.5, 0.8333, 0.3742], ["N", 0.5, 0.3333, 0.3742], ["N", 0.6667, 0.6667, 0.3742], ["N", 0.8333, 1.0, 0.3742], ["N", 0.6667, 0.1667, 0.3742], ["N", 0.8333, 0.5, 0.3742], ["N", 0.0, 0.8333, 0.3742], ["N", 1.0, 0.3333, 0.3742], ["H", 0.3333, 1.0, 0.3518], ["H", 0.1667, 0.1667, 0.3518], ["H", 0.3333, 0.5, 0.3518], ["H", 0.5, 0.8333, 0.3518], ["H", 0.6667, 0.6667, 0.3518], ["H", 0.6667, 0.1667, 0.3518], ["H", 0.8333, 0.5, 0.3518], ["H", 0.0, 0.8333, 0.3518], ["H", 1.0, 0.3333, 0.3518], ["Ga", 0.0033, 0.5017, 0.0006], ["Ga", 0.1603, 0.8355, 0.9941], ["Ga", 0.0072, 0.0093, 0.999], ["Ga", 0.1687, 0.3373, 0.0003], ["Ga", 0.3319, 0.6644, 0.0014], ["Ga", 0.3381, 0.1743, 0.0009], ["Ga", 0.5071, 0.4991, 0.9965], ["Ga", 0.6667, 0.8352, 0.0018], ["Ga", 0.4964, 0.995, 0.998], ["Ga", 0.6659, 0.3307, 0.0021], ["Ga", 0.8348, 0.6693, 0.0063], ["Ga", 0.8365, 0.1677, 0.0027], ["N", 0.1666, 0.6725, 0.0128], ["N", 0.3306, 0.9996, 0.0114], ["N", 0.1703, 0.1713, 0.015], ["N", 0.3409, 0.501, 0.0135], ["N", 0.4982, 0.833, 0.0148], ["N", 0.5056, 0.3376, 0.0153], ["N", 0.6667, 0.6675, 0.0142], ["N", 0.8367, 0.0001, 0.0144], ["N", 0.6631, 0.1612, 0.0144], ["N", 0.8351, 0.5013, 0.0143], ["N", 0.0006, 0.8387, 0.0137], ["N", 0.0034, 0.3366, 0.0157], ["Ga", 0.1668, 0.6685, 0.0562], ["Ga", 0.3328, 0.9994, 0.0555], ["Ga", 0.1672, 0.1676, 0.0572], ["Ga", 0.3348, 0.4996, 0.0564], ["Ga", 0.4994, 0.8339, 0.0572], ["Ga", 0.5003, 0.3344, 0.0573], ["Ga", 0.6646, 0.6659, 0.0575], ["Ga", 0.8345, 0.9999, 0.0571], ["Ga", 0.6651, 0.1647, 0.0571], ["Ga", 0.8337, 0.499, 0.0578], ["Ga", 0.0024, 0.8362, 0.057], ["Ga", 0.0013, 0.3339, 0.0577], ["N", 0.0, 0.5, 0.0711], ["N", 0.1667, 0.8333, 0.0711], ["N", 0.0, 0.0, 0.0711], ["N", 0.1667, 0.3333, 0.0711], ["N", 0.3333, 0.6667, 0.0711], ["N", 0.3333, 0.1667, 0.0711], ["N", 0.5, 0.5, 0.0711], ["N", 0.6667, 0.8333, 0.0711], ["N", 0.5, 0.0, 0.0711], ["N", 0.6667, 0.3333, 0.0711], ["N", 0.8333, 0.6667, 0.0711], ["N", 0.8333, 0.1667, 0.0711], ["Ga", 0.0, 0.5, 0.1141], ["Ga", 0.1667, 0.8333, 0.1141], ["Ga", 0.0, 0.0, 0.1141], ["Ga", 0.1667, 0.3333, 0.1141], ["Ga", 0.3333, 0.6667, 0.1141], ["Ga", 0.3333, 0.1667, 0.1141], ["Ga", 0.5, 0.5, 0.1141], ["Ga", 0.6667, 0.8333, 0.1141], ["Ga", 0.5, 0.0, 0.1141], ["Ga", 0.6667, 0.3333, 0.1141], ["Ga", 0.8333, 0.6667, 0.1141], ["Ga", 0.8333, 0.1667, 0.1141], ["N", 0.1667, 0.6667, 0.1282], ["N", 0.3333, 1.0, 0.1282], ["N", 0.1667, 0.1667, 0.1282], ["N", 0.3333, 0.5, 0.1282], ["N", 0.5, 0.8333, 0.1282], ["N", 0.5, 0.3333, 0.1282], ["N", 0.6667, 0.6667, 0.1282], ["N", 0.8333, 1.0, 0.1282], ["N", 0.6667, 0.1667, 0.1282], ["N", 0.8333, 0.5, 0.1282], ["N", 0.0, 0.8333, 0.1282], ["N", 1.0, 0.3333, 0.1282], ["Ga", 0.1667, 0.6667, 0.1712], ["Ga", 0.3333, 1.0, 0.1712], ["Ga", 0.1667, 0.1667, 0.1712], ["Ga", 0.3333, 0.5, 0.1712], ["Ga", 0.5, 0.8333, 0.1712], ["Ga", 0.5, 0.3333, 0.1712], ["Ga", 0.6667, 0.6667, 0.1712], ["Ga", 0.8333, 1.0, 0.1712], ["Ga", 0.6667, 0.1667, 0.1712], ["Ga", 0.8333, 0.5, 0.1712], ["Ga", 0.0, 0.8333, 0.1712], ["Ga", 1.0, 0.3333, 0.1712], ["N", 0.0, 0.5, 0.1853], ["N", 0.1667, 0.8333, 0.1853], ["N", 0.0, 0.0, 0.1853], ["N", 0.1667, 0.3333, 0.1853], ["N", 0.3333, 0.6667, 0.1853], ["N", 0.3333, 0.1667, 0.1853], ["N", 0.5, 0.5, 0.1853], ["N", 0.6667, 0.8333, 0.1853], ["N", 0.5, 0.0, 0.1853], ["N", 0.6667, 0.3333, 0.1853], ["N", 0.8333, 0.6667, 0.1853], ["N", 0.8333, 0.1667, 0.1853], ["Ga", 0.0, 0.5, 0.2283], ["Ga", 0.1667, 0.8333, 0.2283], ["Ga", 0.0, 0.0, 0.2283], ["Ga", 0.1667, 0.3333, 0.2283], ["Ga", 0.3333, 0.6667, 0.2283], ["Ga", 0.3333, 0.1667, 0.2283], ["Ga", 0.5, 0.5, 0.2283], ["Ga", 0.6667, 0.8333, 0.2283], ["Ga", 0.5, 0.0, 0.2283], ["Ga", 0.6667, 0.3333, 0.2283], ["Ga", 0.8333, 0.6667, 0.2283], ["Ga", 0.8333, 0.1667, 0.2283], ["N", 0.1667, 0.6667, 0.2424], ["N", 0.3333, 1.0, 0.2424], ["N", 0.1667, 0.1667, 0.2424], ["N", 0.3333, 0.5, 0.2424], ["N", 0.5, 0.8333, 0.2424], ["N", 0.5, 0.3333, 0.2424], ["N", 0.6667, 0.6667, 0.2424], ["N", 0.8333, 1.0, 0.2424], ["N", 0.6667, 0.1667, 0.2424], ["N", 0.8333, 0.5, 0.2424], ["N", 0.0, 0.8333, 0.2424], ["N", 1.0, 0.3333, 0.2424], ["H", 0.3333, 1.0, 0.2648], ["H", 0.1667, 0.1667, 0.2648], ["H", 0.3333, 0.5, 0.2648], ["H", 0.5, 0.8333, 0.2648], ["H", 0.6667, 0.6667, 0.2648], ["H", 0.6667, 0.1667, 0.2648], ["H", 0.8333, 0.5, 0.2648], ["H", 0.0, 0.8333, 0.2648], ["H", 1.0, 0.3333, 0.2648], ["Al", 0.6191, 0.4429, 0.8705], ["O", 0.7972, 0.8862, 0.7021], ["O", 0.6757, 0.0586, 0.918], ["O", 0.6536, 0.8387, 0.9617], ["Al", 0.8525, 0.3553, 0.8444], ["Al", 0.805, 0.1778, 0.895], ["Al", 0.4139, 0.2609, 0.8294], ["O", 0.4545, 0.604, 0.7073], ["O", 0.6355, 0.8842, 0.8576], ["Al", 0.0002, 0.1828, 0.7509], ["O", 0.6688, 0.7147, 0.7465], ["O", 0.0752, 0.3255, 0.7784], ["O", 0.8225, 0.1621, 0.7521], ["O", 0.9372, 0.7743, 0.753], ["O", 0.1407, 0.6037, 0.7486], ["Sc", 0.1198, 0.7555, 0.7346], ["O", 0.1365, 0.7834, 0.8334], ["Al", 0.0096, 0.8231, 0.9248], ["Al", 0.1033, 0.132, 0.6858], ["Al", 0.6937, 0.7551, 0.8504], ["O", 0.1066, 0.8326, 0.9566], ["O", 0.6647, 0.0502, 0.8032], ["O", 0.2113, 0.9468, 0.7581], ["O", 0.6155, 0.6925, 0.8156], ["O", 0.4281, 0.3248, 0.8689], ["O", 0.8555, 0.3412, 0.9118], ["O", 0.4172, 0.9459, 0.8918], ["O", 0.0307, 0.0625, 0.9597], ["O", 0.6724, 0.3328, 0.6552], ["Al", 0.5103, 0.0384, 0.9231], ["O", 0.0279, 0.4029, 0.85], ["O", 0.2816, 0.4537, 0.8501], ["O", 0.8286, 0.1275, 0.6572], ["O", 0.2298, 0.583, 0.8068], ["Sc", 0.9971, 0.0298, 0.872], ["O", 0.982, 0.4477, 0.6578], ["O", 0.5633, 0.0822, 0.757], ["O", 0.0551, 0.9323, 0.8034], ["O", 0.6597, 0.0203, 0.7061], ["O", 0.9182, 0.1119, 0.9008], ["Al", 0.0529, 0.9629, 0.7641], ["O", 0.3257, 0.7029, 0.8582], ["O", 0.6807, 0.5025, 0.7093], ["O", 0.2313, 0.4424, 0.9017], ["O", 0.3385, 0.086, 0.8439], ["Al", 0.7266, 0.2073, 0.7776], ["O", 0.9066, 0.992, 0.7615], ["O", 0.3532, 0.2347, 0.9627], ["O", 0.8388, 0.1765, 0.9628], ["O", 0.8793, 0.8391, 0.8512], ["Al", 0.1833, 0.5075, 0.7711], ["O", 0.174, 0.348, 0.9597], ["O", 0.4796, 0.5188, 0.6568], ["O", 0.4486, 0.344, 0.7419], ["Al", 0.8291, 0.3209, 0.9496], ["O", 0.3478, 0.7062, 0.6587], ["O", 0.9151, 0.1023, 0.8349], ["O", 0.3338, 0.6565, 0.9607], ["O", 0.175, 0.8355, 0.6544], ["O", 0.6273, 0.4313, 0.9098], ["Al", 0.5135, 0.9426, 0.7803], ["O", 0.0261, 0.9925, 0.6564], ["Sc", 0.7724, 0.7207, 0.7829], ["Sc", 0.4481, 0.3977, 0.6954], ["O", 0.5241, 0.8205, 0.7583], ["Sc", 0.1705, 0.508, 0.9357], ["Al", 0.5245, 0.1765, 0.6678], ["Al", 0.7374, 0.045, 0.8366], ["O", 0.8925, 0.6406, 0.9171], ["Al", 0.0329, 0.839, 0.6735], ["O", 0.8528, 0.8396, 0.9261], ["O", 0.6285, 0.8218, 0.6565], ["O", 0.2752, 0.2281, 0.7001], ["Al", 0.3307, 0.2755, 0.7718], ["Sc", 0.3121, 0.079, 0.8874], ["O", 0.1617, 0.1568, 0.7579], ["Al", 0.1884, 0.5234, 0.8714], ["Sc", 0.8416, 0.4807, 0.6821], ["O", 0.4984, 0.7534, 0.9103], ["O", 0.8313, 0.3094, 0.7002], ["O", 0.1043, 0.9353, 0.895], ["Sc", 0.0987, 0.2842, 0.8251], ["O", 0.7973, 0.344, 0.8072], ["O", 0.2953, 0.8801, 0.7076], ["O", 0.8568, 0.6411, 0.8135], ["Al", 0.4791, 0.6674, 0.6714], ["Al", 0.4703, 0.828, 0.8794], ["O", 0.3974, 0.182, 0.7923], ["O", 0.5985, 0.3925, 0.8315], ["Al", 0.5299, 0.328, 0.9406], ["Al", 0.9575, 0.2832, 0.6789], ["Al", 0.4861, 0.6567, 0.7443], ["O", 0.813, 0.4662, 0.8657], ["O", 0.0995, 0.9669, 0.7044], ["Al", 0.3274, 0.8518, 0.6718], ["O", 0.3263, 0.3446, 0.8076], ["Al", 0.9862, 0.7934, 0.8293], ["Al", 0.1934, 0.2075, 0.9457], ["O", 0.6454, 0.6188, 0.8755], ["O", 0.472, 0.9451, 0.9576], ["Sc", 0.695, 0.6338, 0.9203], ["O", 0.6726, 0.3167, 0.9614], ["O", 0.4792, 0.0022, 0.6557], ["O", 0.1093, 0.2793, 0.6596], ["O", 0.5686, 0.5034, 0.9583], ["Al", 0.6809, 0.1813, 0.7231], ["O", 0.0053, 0.1912, 0.7093], ["O", 0.3862, 0.1933, 0.6548], ["O", 0.3722, 0.8749, 0.8039], ["Al", 0.9192, 0.5194, 0.8981], ["Al", 0.6302, 0.4107, 0.7437], ["Sc", 0.8124, 0.7211, 0.7157], ["O", 0.5249, 0.1854, 0.7058], ["Al", 0.7358, 0.4668, 0.8063], ["Al", 0.2563, 0.7322, 0.8255], ["O", 0.7486, 0.1837, 0.8594], ["Al", 0.7367, 0.9722, 0.6784], ["O", 0.1594, 0.1914, 0.8559], ["O", 0.6737, 0.5123, 0.7756], ["Sc", 0.8317, 0.0032, 0.9386], ["Sc", 0.7281, 0.9447, 0.7397], ["Sc", 0.4002, 0.5512, 0.8138], ["O", 0.2382, 0.2082, 0.9096], ["Sc", 0.2651, 0.9829, 0.805], ["Al", 0.4899, 0.7952, 0.9461], ["O", 0.9767, 0.685, 0.7014], ["O", 0.988, 0.4708, 0.9608], ["O", 0.3581, 0.5291, 0.7669], ["O", 0.0991, 0.5745, 0.8986], ["O", 0.8685, 0.692, 0.6569], ["O", 0.7221, 0.3267, 0.7505], ["Al", 0.2767, 0.3325, 0.88], ["O", 0.4663, 0.1661, 0.921], ["Sc", 0.3058, 0.0698, 0.7207]]}, "definitions": "The barrier for holes is the channel's valence edge less the insulator's, and that for electrons is the insulator's conduction edge less the channel's. By our own rule, the glass's valence edge passes over one filled level for every 20 anions, which in oxides usually puts it 0.2 to 0.7 eV under the highest, and with nitrogen can put it further. Its conduction edge passes over up to as many empty levels that are spread over fewer than ten atoms.", "run_times": ["r²SCAN and HSE06 on the channel's crystal (4 atoms): 11 s on 16 vCPUs (Intel Xeon).", "melt, quench and vibrations of the glass with PET-MAD, 6 runs (115 atoms): 1,125 to 2,298 s each on 4 vCPUs (AMD EPYC, Intel Xeon).", "r²SCAN relaxation of the glass in the DFT code, 6 runs (115 atoms): 76 to 217 s each on 16 vCPUs (AMD EPYC, Intel Xeon).", "levels of the glass in the DFT code, once with HSE06 and twice with dielectric-dependent PBE0, 6 runs (115 atoms): 185 to 466 s each on 16 vCPUs (AMD EPYC, Intel Xeon).", "melt and quench of the insulator on the channel with PET-MAD, 10 runs (302 atoms): 669 to 1,725 s each on 16 vCPUs (AMD EPYC, Intel Xeon).", "r²SCAN relaxation of the stack in the DFT code, 10 runs (392 atoms): 335 to 822 s each on 16 vCPUs (AMD EPYC, Intel Xeon)."]}